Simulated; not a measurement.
{"series": "Capture at the levels of B_C–C_i in 4H-SiC", "what_changes": "the charge", "about": "These values are gathered from the members' own records, and the series may have further members that aren't given here. A pair of members is compared in the methods that have both. The methods disagree on it if two put it in opposite orders, each by more than any stated margin, and it's otherwise too close to tell if one is within that margin. Signs are counted likewise. A percentage is null where the mean size is within the margin. Agreement between methods doesn't show that they're right.", "quantities": [{"quantity": "the level above the valence band, in eV", "methods_and_checks": ["DFT, in supercells of 120 to 224 sites, with the screened hybrid HSE06, r²SCAN with 1/ε∞ of exact exchange (DD-r²SCAN), the middle-range hybrid HISS and plain r²SCAN. Each has its own band edges and its own curves, along the line between the two charges' minima. A small v is a vacancy. HSE06's levels passed their lab check, missing 55 measured ones, mostly in Si, Ge and GaN, by 0.13 eV on average (10% of the gap), while HISS's and r²SCAN's failed it. HSE06's differences within a host missed by 0.14 eV, nearly their own mean size, its only three in oxides were about 0.4 eV too shallow, and no gate oxide or silicon nitride was checked."], "members": [{"member": "(+2/+1)", "note": "It lies on the hexagonal site of C. Its own record has further notes. In B_C–C_i(+2), B has left its site. In B_C–C_i(+1), B has left its site.", "HSE06": 1.48, "DD-r²SCAN": 1.66, "HISS": 1.83, "r²SCAN": 1.11}, {"member": "(0/-1)", "note": "It lies on the quasi-cubic site of C. 0 is never the stable charge if another defect of the same atoms counts at +1.", "DD-r²SCAN": 2.47, "HISS": 2.65, "r²SCAN": 1.91}]}, {"quantity": "the mean of the two charges' relaxation energies, in eV", "methods_and_checks": ["DFT, in supercells of 120 to 224 sites, with the screened hybrid HSE06, r²SCAN with 1/ε∞ of exact exchange (DD-r²SCAN), the middle-range hybrid HISS and plain r²SCAN. Each has its own band edges and its own curves, along the line between the two charges' minima. A small v is a vacancy. These missed their lab check: 20 in HSE06, mostly in GaN, were too large by 0.17 eV on average (53% of their mean), as an offset and not a factor, though changes within a host were good to 28%."], "members": [{"member": "(+2/+1)", "note": "It lies on the hexagonal site of C. Its own record has further notes. In B_C–C_i(+2), B has left its site. In B_C–C_i(+1), B has left its site.", "DD-r²SCAN": 0.58, "HISS": 0.6, "r²SCAN": 0.54}, {"member": "(0/-1)", "note": "It lies on the quasi-cubic site of C. 0 is never the stable charge if another defect of the same atoms counts at +1.", "HSE06": 0.82, "DD-r²SCAN": 0.87, "r²SCAN": 0.75}]}, {"quantity": "the classical barrier to capturing a hole, in eV, where the level is in the gap and the curves give one under 2.5", "methods_and_checks": ["DFT, in supercells of 120 to 224 sites, with the screened hybrid HSE06, r²SCAN with 1/ε∞ of exact exchange (DD-r²SCAN), the middle-range hybrid HISS and plain r²SCAN. Each has its own band edges and its own curves, along the line between the two charges' minima. A small v is a vacancy. These missed their lab check: half of 16 in HSE06 were 0.12 to 2.3 eV where the measured activation energy is under 0.09, so a high one doesn't show that the real capture is slow."], "members": [{"member": "(+2/+1)", "note": "It lies on the hexagonal site of C. Its own record has further notes. In B_C–C_i(+2), B has left its site. In B_C–C_i(+1), B has left its site."}, {"member": "(0/-1)", "note": "It lies on the quasi-cubic site of C. 0 is never the stable charge if another defect of the same atoms counts at +1. HSE06's is not found, as too few points count."}]}]}